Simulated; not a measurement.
{"formula": "MgSc2HfS6", "space_group": "R3", "property": "electronic permittivity and Born charges", "method": {"name": "HSE06 perturbation theory, with the ions held, on the structure from r²SCAN", "program": "dft", "known_error": "In our tests of HSE06 on 19 crystals without moments, the electronic permittivity was typically 2% from the measured one, and at worst 35% too low."}, "notes": ["The indices and the reflectance, at normal incidence, hold well below the gap and above the vibrations, and the polarisability is by Clausius and Mossotti's relation. A single permittivity is a mean over directions, and the single index and the reflectance follow from the mean electronic permittivity. The principal indices are listed lowest first, and the birefringence is their spread.", "Tensors have x along a and y in the plane of a and b, and a Born tensor is that of the atom at its site's listed position, with a row for each direction of the field. An element's sites are numbered in the structure's order.", "The structure's stability wasn't tested in HSE06.", "The values leave out spin–orbit coupling.", "The remaining notes are on the crystal's structure and ground state.", "The gap in r²SCAN is typically 20 to 30% too narrow, by our tests."], "values": {"electronic_permittivity": 6.5, "refractive_index": 2.55, "principal_refractive_indices": [2.543, 2.543, 2.564], "birefringence": 0.021, "reflectance_below_the_gap": 0.191, "electronic_polarisability_Å3_per_formula_unit": 32.5, "electronic_permittivity_tensor": [[6.47, 0, 0], [0, 6.47, 0], [0, 0, 6.58]], "born_charges_e": [{"site": "Mg", "mean": 2.63, "tensor": [[2.59, 0.29, 0], [-0.29, 2.59, 0], [0, 0, 2.72]]}, {"site": "Sc1", "mean": 3.92, "tensor": [[4.31, -0.43, 0], [0.43, 4.31, 0], [0, 0, 3.16]]}, {"site": "Sc2", "mean": 4.22, "tensor": [[3.86, 0.04, 0], [-0.04, 3.86, 0], [0, 0, 4.94]]}, {"site": "Hf", "mean": 5.22, "tensor": [[5.34, 0.09, 0], [-0.09, 5.34, 0], [0, 0, 4.97]]}, {"site": "S1", "mean": -2.74, "tensor": [[-2.6, -0.18, -1.09], [-0.21, -3.06, -0.45], [-1.36, -0.65, -2.55]]}, {"site": "S2", "mean": -2.59, "tensor": [[-3.0, 0.38, 0], [0.4, -2.07, 0.63], [-0.09, 0.76, -2.71]]}]}, "structure": {"cell": {"a": 6.434, "c": 17.585}, "sites": [["Mg", "3a", 0, 0, 0], ["Sc", "3a", 0, 0, 0.195], ["Sc", "3a", 0, 0, 0.6977], ["Hf", "3a", 0, 0, 0.5061], ["S", "9b", 0.009, 0.3179, 0.1008], ["S", "9b", 0.0296, 0.6725, 0.2673]], "relaxed_in": "r²SCAN", "starting_structure": "a calculated one from the Alexandria database"}, "ground_state": {"method": "r²SCAN", "program": "dft", "energy_above_hull_meV_per_atom": 51, "magnetic_order": "none"}, "run_times": {"this_property": ["HSE06 single point (10 atoms, 25 k-points): 9 s on 16 vCPUs (Intel Xeon).", "HSE06 DFPT permittivity and Born charges with their ground state (10 atoms, 25 k-points, further k-points of its own for the field's response): 50 s on 16 vCPUs (Intel Xeon).", "Together these used 16 vCPU-minutes."]}}